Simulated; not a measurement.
{"formula": "Co2TaAl", "space_group": "Fm-3m", "property": "vacancy", "of": {"defect": "Ta vacancy", "ends_as": "Co on Ta's site beside a vacancy of Co", "charge": 0}, "method": {"name": "r²SCAN supercell, relaxed in a fixed cell", "program": "dft", "known_error": "In 25 pure metals the vacancy's energy was 0.3 eV from the measured one on average and up to 1.1 eV off; no alloy or metallic compound was checked, and of magnetic compounds only two oxides, whose O vacancies were 0.3 and 0.9 eV too high."}, "notes": ["It is in a ferromagnetic supercell of 64 atoms that repeats every 10.3 Å.", "In the compound the chemical potential of Ta is at most its element's, and wherever it is lower, the vacancy costs less by as much.", "The values leave out spin–orbit coupling.", "The remaining notes are on the crystal's structure and ground state.", "r²SCAN can give a metal moments that are too large, or that the real one lacks, and can choose the wrong order."], "values": {"formation_energy_with_its_atom_put_in_its_element_eV": 3.62, "the_same_with_no_atom_moved_eV": 4.6, "element_as": "bcc Ta (space group Im-3m)", "change_of_net_moment_muB": 1.0}, "structure": {"cell": {"a": 5.921}, "sites": [["Co", "8c", 0.25, 0.25, 0.25], ["Ta", "4a", 0, 0, 0], ["Al", "4b", 0.5, 0.5, 0.5]], "relaxed_in": "r²SCAN", "starting_structure": "a calculated one from the Materials Project"}, "ground_state": {"method": "r²SCAN", "program": "dft", "energy_above_hull_meV_per_atom": 0, "magnetic_order": "ferromagnetic"}, "notes_on_the_results": {"notes": ["Relaxing moves the nearest atoms: 8 Co by 0.06 to 2.49 Å inwards; 6 Al by 0.01 Å inwards. One Co atom moves into the empty site and leaves its own, so the defect is an antisite beside a vacancy of Co. The distances that shorten by 0.4 Å or more, to under 3.6 Å, are 3 Co–Co from 2.96 to 2.48 Å, 3 Co–Co from 4.19 to 2.54 Å, 1 Co–Co from 5.13 to 2.57 Å and 3 Al–Co from 4.91 to 3.01 Å.", "A learned potential (PET-OMat) gave DFT its first guess. It also pushed the atoms around this vacancy to look for other minima, and the lowest that it reached in that way led DFT to the form that counts. Such a search can miss a still lower one. Also relaxed: the same site from its first guess, 0.64 eV higher (its largest move is Al's 0.07 Å). That comparison is only on the relaxation's coarser k-points."]}, "run_times": {"this_property": ["The learned potential PET-OMat, relaxations of a supercell with a vacancy (63 atoms, 1 defect position): 38 s on 16 vCPUs (AMD EPYC).", "r²SCAN relaxation in a fixed cell, 3 runs (3×3×3 k-mesh, spin-polarised): from 34 s to 83 s (both of those: 63 atoms, 5 steps) on 16 vCPUs (AMD EPYC), summing to 3.2 min.", "r²SCAN single point, 2 runs (4 atoms, spin-polarised): 2 s (432 k-points) and 6 s (3,456 k-points) on 4 vCPUs.", "r²SCAN single point, 2 runs (63 atoms, spin-polarised): 55 s (3×3×3 k-mesh) and 3.9 min (6×6×6 k-mesh) on 16 vCPUs (AMD EPYC).", "Together these used 2.3 vCPU-hours.", "Its runs, timed or not, include those on the perfect crystal, but not any shared ones behind its element's energy."]}}